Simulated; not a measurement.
{"film": "amorphous In–Ga oxide (In:Ga = 1:2)", "defect": "one H in an oxygen vacancy", "series": "Single H atoms in oxygen vacancies in amorphous In–Ga oxide (In:Ga = 1:2), from site to site", "method": "Plane-wave PAW DFT in our DFT code, at the one k-point (¼, ¼, ¼) and at the film's own fixed lattice. r²SCAN found the structures, with the middle of a smooth cutoff at 330 eV in the searches and then at 540 eV. HSE06, DD-PBE0 and HISS are single points at those structures, at 510 eV. DD-PBE0 has 1/ε∞ = 0.284 of exact exchange, by the film's calculated ε∞, and HISS is a double range-separated hybrid. An even number of electrons was relaxed without spin, and then tested for a lower magnetic state in r²SCAN, but in the hybrids only at saddles with a narrow gap. \"HSE06, relaxed\" is no single point, but has each structure converged again in HSE06. At each charge DFT relaxed starting structures about the site, and for a full shell that stayed there a learned potential proposed more. The lowest form at the site was taken, which needn't be the lowest in the cell. Where hops were searched, it then settled, step by step, into any lower minimum that it reaches with its electrons kept, either over less than 0.2 eV or, if that minimum is no hop away, by a way no higher than its lowest hop. Values are for the settled form unless they say otherwise. Only forms with the H on metal were searched, and a hydroxyl beside trapped electrons may lie lower. Further electrons count as the defect's if a metal within 4.2 Å of the H has a good share of them, so their trap may be a new bond beside it. Some starts at −1 moved metals or an O by 1 to 3 Å to make room for one, and how fast such a form arises is unknown. The learned potential followed up only the first round of those starts, and only where that gave a new or lower form. A formation energy has the Fermi level at the conduction edge, counts O from ½O₂ and H from ½H₂ at rest, and has Kumagai and Oba's correction for a charge's images. A level (q/q′) is the Fermi level at which those charges tie. Levels are counted from the same method's conduction edge in the perfect cell, with its atoms at rest, so a negative one is in the gap and a positive one in the band. That edge is at Γ, from a 2×2×2 mesh. Electrons that spread over more than a quarter of the atoms are the band's, and give no value. Atoms' shares and charges, lengths and harmonic wavenumbers are r²SCAN's. A free energy adds the ideal gas and three modes for each atom that comes or goes, and no other change in the film's vibrations or edges. To see whether the glass itself had relaxed, each full shell's form was undone, with any missing O put back in the best of up to 25 holes. A form one hop away wasn't, and may include such a gain. It's the end of one of the lowest few hops, and others may end lower. In, Ga and Zn count as bonded to O within 2.65, 2.35 and 2.5 Å, and to H within 2.45, 2.2 and 2.25. A bond to O is broken or made if it passes that by 0.15 Å on both sides. Coordinates are in Å from the O, the vacant site, the H or the middle of two H.", "film's_making": "The film is modelled by 8 cubic, periodic and stoichiometric cells of 180 atoms, with no surface and no hydrogen of their own. A learned potential cooled each from a melt, at 10 K/ps from 1,900 to 700 K, at no pressure. r²SCAN relaxed the cells to zero pressure, though a cube keeps a shear stress of about 1 GPa, and aged them: it put a vacancy (neutral, and +2) or a proton at each O, or a hydride beside each metal atom, relaxed, undid that and relaxed again, and kept any form that was over 0.04 eV lower with no O–O or metal–metal bond. A wider search can still find lower ones. A sputtered or ALD film isn't made so, and its structure may differ.", "known_errors": "At 34 sites r²SCAN's search was repeated with twice the effort and another seed. Of their 60 forms, 49 kept their energy within 0.05 eV. Seven came out lower, by up to 0.4 eV (about 30% of r²SCAN's gap), and four higher, by up to 0.75. Forms in five compositions were relaxed again in cells eight times as large, in r²SCAN at the lower cutoff and with no new search. Some bare vacancies then gave their electrons to the band, and fell by 0.4 to 1.5 eV (30% of r²SCAN's gap or more), so the small cell can hold forms that a film wouldn't. They were all three neutral ones whose filled level lay within 0.3 eV of the conduction edge, three of 13 from there to 0.7, and seven of nine at +1 within 0.6, but none of 13 deeper forms. With electrons kept at the defect, 39 levels moved by 0.05 eV (root mean square; 4% of that gap), and 81 formation energies by 0.06, but 20 others, in which more than five atoms move over 0.5 Å, by 0.18 (15%). At the same structures, 16 r²SCAN levels differed in VASP by 0.04 eV, and 40 formation energies by 0.07 (root mean squares; 3 and 5% of the gap). From each method's conduction edge, 29 levels lay on average 0.57 eV higher in r²SCAN than in the RPA with G₀W₀'s edge, and 0.40 higher in HSE06 (19 and 14% of G₀W₀'s gap). DD-PBE0's and HISS's differed from the RPA's by 2 and 5% of it (root mean squares), though their gaps are 17% wider. Those tests were made before starts that rearrange the film were added at −1. With about twice the starts, that form's energy then stayed within 0.05 eV at 11 of 16 sites, fell at two, by up to 0.7 eV (about half of r²SCAN's gap), and rose at three, by up to 0.5. In cells eight times as large, 20 forms with two electrons trapped beside one H were relaxed again too. Five of the nine whose filled level lay over r²SCAN's conduction edge or within 0.3 eV of it gave them to the band, but none of 11 deeper ones. With their electrons kept, their levels moved by 0.05 eV (root mean square; 3% of r²SCAN's gap). ", "lab_check": "We found no measured thermodynamic level or formation energy of this defect in an amorphous film, so those and their trends with composition are unchecked. In crystalline ZnO, r²SCAN makes H on an O site a shallow donor, as is observed. Five of hydrogen's harmonic wavenumbers in crystalline ZnO and In₂O₃ were 5.3% from measured ones in r²SCAN (root mean square, with the stretches' anharmonicity taken out), which just misses our bar of 5%. This defect's two were 8% low and 5% high. HSE06's gap of amorphous InGaZnO₄ is 21% under measured ones, and DD-PBE0's and HISS's are 8 to 9% over.", "cell": {"atoms": "In24 Ga48 O108", "side_Å": 13.07, "film's_density_g/cm³": 5.82}, "site": "cell 6, site 160 (InGa3), an O that was chosen at random, apart from its cell's others", "that_O_in_the_perfect_film": {"its_metals_(and_how_many_O_each_has)": "Ga at 1.90 Å (4 O), Ga at 1.90 Å (4 O), Ga at 1.97 Å (5 O), In at 2.54 Å (6 O)", "Bader_charge_e": -1.32, "electron's_potential_energy_over_the_mean_at_O_eV": -0.65, "atoms_within_3.5_Å_xyz": "O 0.00 0.00 0.00; Ga -0.77 0.40 1.69; Ga -0.42 1.32 -1.31; Ga 1.96 -0.09 0.17; In -0.72 -2.17 -1.10; O 2.17 0.17 -1.63; O -1.26 -0.61 -2.36; O 1.97 1.14 1.57; O 0.08 -2.78 0.77; O 0.53 2.82 -0.52; O -2.25 1.63 -1.11; O -0.60 2.23 1.92; O 0.14 -0.55 2.97; O -2.49 -0.14 1.74; Ga 1.16 2.76 1.25; O 2.74 -1.59 0.87; O 1.14 -2.41 -1.99; O 0.14 1.57 -3.06"}, "cell's_gap_eV": {"r²SCAN": 1.98, "HSE06": 3.03, "DD-PBE0": 4.06, "HISS": 4.0, "HSE06, relaxed": 3.09}, "calculated_static_permittivity_in_the_correction": 12.8, "charges": [{"charge": "+1", "starting_structures": "28", "hydrogen_is": "H on metal", "hydrogen": [{"nearest_O_Å": 2.537, "its_metals": "Ga at 1.70 Å (3 O), Ga at 1.79 Å (4 O)", "Bader_charge_e": -0.5}], "from_the_chosen_site_Å": 0.34, "film's_change": {"furthest_move": "Ga by 0.40 Å"}, "atoms_within_3.5_Å_xyz": "H 0.00 0.00 0.00; Ga -0.60 0.18 1.58; Ga -0.25 1.01 -1.45; O -0.94 -0.78 -2.22; Ga 2.54 -0.26 0.08; O 2.02 0.84 1.43; O 0.70 2.53 -0.66; O -0.44 2.01 1.81; O -2.08 1.39 -1.22; O 2.24 -0.05 -1.69; O -2.30 -0.40 1.60; O 0.31 -0.79 2.83; In -0.57 -2.61 -1.29; Ga 1.28 2.51 1.11; O 0.23 -2.96 0.64; O 0.32 1.35 -3.20", "H's_wavenumbers_cm⁻¹": [1514, 979, 836], "formation_energy_eV": {"r²SCAN": 4.14, "HSE06": 4.21, "DD-PBE0": 4.69, "HISS": 4.9, "HSE06, relaxed": 4.24}, "of_which_the_images'_correction_in_r²SCAN_eV": 0.11, "to_add_for_a_free_energy_eV": {"for its H, against 0.05 bar of H₂": {"100 °C": 0.32}, "note": "Those two gases can't be in equilibrium together. In H₂, water sets a far lower potential for O, which wasn't calculated."}}, {"charge": "0", "starting_structures": "11, of which 6 gave electrons to the conduction band", "hydrogen_is": "H on metal", "hydrogen": [{"nearest_O_Å": 2.525, "its_metals": "Ga at 1.62 Å (3 O), Ga at 1.89 Å (5 O)", "Bader_charge_e": -0.48}], "trapped_electrons": {"of_the_highest_filled_level": "In with 5 O has 21% (and gains 0.37 e), Ga with 4 O has 16% (and gains 0.24 e)", "closest_of_those_metals": "In–Ga at 2.94 Å, against 3.17 in the perfect film"}, "from_the_chosen_site_Å": 0.4, "film's_change": {"furthest_move": "O by 1.99 Å", "move_over_0.5_Å": "5 O and 2 Ga", "bonds_broken": "1 In–O and 3 Ga–O", "bonds_made": "1 In–O and 4 Ga–O"}, "trapped_electrons'_Kohn–Sham_level_eV": {"r²SCAN": -0.35, "HSE06": -0.87, "DD-PBE0": -1.79, "HISS": -1.43, "HSE06, relaxed": -0.89}, "formation_energy_eV": {"r²SCAN": 5.59, "HSE06": 5.54, "DD-PBE0": 5.62, "HISS": 6.05, "HSE06, relaxed": 5.53}}, {"charge": "−1", "starting_structures": "114, of which 50 gave electrons to the conduction band, 4 trapped their charge elsewhere in the film and 4 went to another place or bonding", "hydrogen_is": "H on metal", "hydrogen": [{"nearest_O_Å": 2.532, "its_metals": "Ga at 1.61 Å (3 O), Ga at 1.89 Å (5 O)", "Bader_charge_e": -0.48}], "trapped_electrons": {"of_the_highest_filled_level": "In with 4 O has 21% (and gains 0.65 e), Ga with 4 O has 18% (and gains 0.49 e)", "closest_of_those_metals": "In–Ga at 2.60 Å, against 3.17 in the perfect film"}, "from_the_chosen_site_Å": 0.41, "film's_change": {"furthest_move": "O by 2.12 Å", "move_over_0.5_Å": "5 O, 2 Ga and 1 In", "bonds_broken": "1 In–O and 4 Ga–O", "bonds_made": "1 In–O and 4 Ga–O"}, "atoms_within_3.5_Å_xyz": "H 0.00 0.00 0.00; Ga -0.54 0.26 1.50; Ga 0.17 1.04 -1.57; O 1.98 0.27 -1.55; Ga 2.58 -0.11 0.08; O -1.76 1.42 -1.34; O -0.72 -0.74 -2.52; O 2.13 1.00 1.45; O -2.26 -0.24 1.66; O -0.39 2.09 1.84; O 0.78 2.67 -0.65; O 0.34 -2.80 0.54; O 0.36 -0.66 2.80; In 0.05 -2.54 -1.63; Ga 1.29 2.61 1.11", "H's_wavenumbers_cm⁻¹": [1753, 852, 770], "trapped_electrons'_Kohn–Sham_level_eV": {"r²SCAN": -0.45, "HSE06": -1.05, "DD-PBE0": -1.96, "HISS": -1.6}, "formation_energy_eV": {"r²SCAN": 5.57, "HSE06": 5.27, "DD-PBE0": 4.92, "HISS": 5.43}, "of_which_the_images'_correction_in_r²SCAN_eV": 0.06, "to_add_for_a_free_energy_eV": {"note": "Those two gases can't be in equilibrium together. In H₂, water sets a far lower potential for O, which wasn't calculated."}}], "level_(+1/−1)_from_the_conduction_edge_eV": {"r²SCAN": 0.72, "HSE06": 0.53, "DD-PBE0": 0.12, "HISS": 0.26}, "stable_charge_at_the_conduction_edge,_before_any_hop": {"r²SCAN": "+1", "HSE06": "+1", "DD-PBE0": "+1", "HISS": "+1"}, "those_methods_agree_on_it": true, "formation_energy_of_this_site's_vacancy_with_no_H,_before_any_settling_elsewhere,_by_charge_eV": {"+2": {"r²SCAN": 4.33, "HSE06": 4.6, "DD-PBE0": 5.56, "HISS": 5.89, "HSE06, relaxed": 4.65}, "0": {"r²SCAN": 4.77, "HSE06": 4.59, "DD-PBE0": 4.68, "HISS": 5.09, "HSE06, relaxed": 4.59}}, "energy_of_filling_it_from_H₂,_for_each_H,_with_electrons_at_the_conduction_edge_eV": {"from charge 0 to +1": {"r²SCAN": -0.64, "HSE06": -0.38, "DD-PBE0": 0.01, "HISS": -0.19, "HSE06, relaxed": -0.35}, "from charge +2 to +1": {"r²SCAN": -0.2, "HSE06": -0.39, "DD-PBE0": -0.87, "HISS": -0.99, "HSE06, relaxed": -0.42}}, "notes": ["At charge 0, in r²SCAN, the highest filled level lies over the conduction edge or within 0.6 eV of it, so in a larger cell the band may take its electrons.", "At charge −1, relaxing in HSE06 led to another structure, with a move of 0.7 Å, so that has no value.", "At charge −1, a start in which the vacancy or its H went to another place or bonding lay 0.7 eV lower in the search.", "At charge −1, the film doesn't go back once the defect is undone, but in r²SCAN stays 1.07 eV over where it began."], "note_on_the_runs": "A run of rough relaxations has up to four, with the time of all and the steps of the longest.", "run_times": ["rough r²SCAN relaxations of a search, in our DFT code, 68 runs (180 atoms): 88 to 2,093 s each on 4 vCPUs (AMD EPYC, AMD EPYC 9755, Intel Xeon).", "relaxations with a learned potential, and not DFT, 2 runs (180 atoms): 6 to 7 s each on one shared H100.", "r²SCAN relaxation and single point, in our DFT code, 6 runs (180 atoms): 212 to 349 s each on 8 vCPUs (AMD EPYC, AMD EPYC 9755).", "single points in HSE06, DD-PBE0, HISS, with the search for lower states, in our DFT code, 4 runs (180 atoms): 44 to 191 s each on one H100.", "HSE06 relaxation and single point, in our DFT code, 5 runs (180 atoms): 26 to 77 s each on one H100.", "r²SCAN force constants by finite differences, in our DFT code, 3 runs (180 atoms): 161 to 426 s each on 8 vCPUs (AMD EPYC, Intel Xeon).", "the molecule O₂ in each method, in our DFT code (2 atoms): 44 s on one H200.", "the molecule H₂ in each method, in our DFT code (2 atoms): 43 s on one H200.", "single points in HSE06, DD-PBE0, HISS, with the search for lower states, in our DFT code (180 atoms): 1,153 s on 16 vCPUs (Intel Xeon).", "single points in r²SCAN, HSE06, DD-PBE0, HISS, with the search for lower states, in our DFT code (180 atoms): 3,346 s on 32 vCPUs (AMD EPYC).", "single points in HSE06, with the search for lower states, in our DFT code (180 atoms): 42 s on one H100."]}